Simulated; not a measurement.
{"material": "amorphous Ti₈₈Zr₁₂ oxide", "nominal_atomic_percent": {"O": 66.67, "Ti": 29.33, "Zr": 4.0}, "how_its_cells_were_made": "The learned potential PET-MAD-S 1.6 cooled 6 melts of about 99 atoms (starting temperature 2800 to 3000 K) at 62 to 67 K/ps, with its pressure corrected to DFT's, to 45% of their starting temperature, and then to 300 K in a few ps. VASP, in r²SCAN+rVV10 without spin, then relaxed each glass's atoms and volume at 0 K. Springs kept the hot anions from pairing. So fast a quench leaves more disorder than a real glass has, and the composition may really crystallise or unmix.", "cell": "Number 6 of 6. One cell's values scatter about the glass's.", "atoms_in_the_cell": {"O": 66, "Ti": 29, "Zr": 4}, "structure": {"method": "A learned potential's quench, last relaxed in r²SCAN+rVV10 by our DFT code.", "cubic_cell_side_angstrom": 10.451, "positions_angstrom": {"O": [[1.56, 7.03, 3.99], [2.54, 2.02, 4.59], [2.41, 0.83, 8.08], [3.88, 2.17, 2.19], [1.03, 3.51, 1.88], [7.53, 6.19, 2.04], [6.06, 5.74, 7.4], [9.06, 7.6, 4.37], [2.15, 8.93, 7.25], [3.64, 6.66, 6.52], [9.91, 2.23, 10.0], [9.83, 1.67, 2.12], [4.44, 3.95, 7.96], [2.98, 8.95, 1.76], [7.0, 3.55, 6.52], [2.76, 0.83, 0.04], [3.73, 8.21, 4.3], [1.92, 6.03, 8.68], [7.06, 1.55, 2.25], [5.26, 0.63, 0.57], [4.63, 6.66, 2.49], [6.27, 8.31, 5.6], [0.42, 8.15, 9.25], [0.17, 7.42, 6.53], [6.01, 9.48, 8.49], [8.14, 3.5, 3.94], [5.0, 10.11, 2.84], [5.51, 5.45, 4.7], [9.75, 2.92, 7.36], [5.53, 2.5, 4.64], [6.81, 0.02, 4.47], [9.95, 5.6, 3.14], [5.69, 4.01, 2.17], [9.46, 6.83, 0.64], [6.85, 5.24, 9.87], [1.85, 6.17, 0.91], [5.85, 8.48, 0.74], [4.1, 0.02, 5.81], [8.24, 7.58, 8.2], [1.4, 5.09, 5.43], [0.49, 10.45, 0.15], [4.18, 5.6, 0.21], [2.91, 8.6, 9.65], [7.87, 1.05, 8.16], [1.61, 9.87, 4.58], [4.72, 7.11, 8.88], [10.42, 10.26, 8.1], [7.85, 8.87, 2.61], [9.61, 10.41, 4.02], [3.18, 4.55, 3.13], [6.96, 2.48, 10.28], [7.77, 0.09, 0.28], [8.43, 1.63, 5.55], [1.83, 3.06, 10.05], [1.89, 3.28, 7.62], [0.22, 8.46, 2.33], [9.17, 5.27, 5.87], [4.93, 1.5, 8.45], [0.77, 1.21, 6.0], [1.75, 0.74, 2.42], [3.59, 4.02, 5.55], [8.76, 9.56, 6.42], [0.14, 2.99, 4.46], [10.01, 4.97, 9.54], [4.31, 3.25, 10.35], [8.69, 3.82, 1.31]], "Ti": [[5.19, 5.19, 9.14], [7.15, 1.86, 4.12], [2.92, 7.35, 8.01], [0.3, 3.44, 8.85], [9.9, 3.82, 2.84], [3.41, 2.37, 8.79], [3.56, 0.35, 1.65], [5.43, 4.39, 6.34], [5.03, 9.42, 4.68], [5.62, 2.52, 1.05], [0.59, 1.06, 4.0], [8.49, 1.75, 0.77], [9.15, 7.47, 2.45], [8.66, 3.56, 5.83], [1.6, 9.93, 9.25], [1.68, 3.31, 5.79], [0.66, 6.51, 10.04], [10.41, 6.33, 5.09], [6.55, 9.85, 1.64], [2.33, 0.0, 6.31], [3.92, 2.98, 3.91], [8.31, 5.36, 0.45], [1.81, 8.65, 3.21], [9.29, 0.92, 7.09], [6.39, 0.63, 9.16], [0.97, 1.6, 0.83], [9.75, 8.45, 7.71], [6.0, 5.62, 2.91], [8.3, 9.35, 4.62]], "Zr": [[6.39, 7.79, 7.53], [2.8, 4.32, 1.14], [4.1, 7.59, 0.58], [3.3, 6.14, 4.61]]}}, "density": {"method": "The volume that VASP's r²SCAN+rVV10 gave after the learned potential's quench.", "known_error": "It was 4% from the measured density (root mean square) in 45 oxide glasses and dense films.", "g_per_cm3": 4.09}, "thermal_conductivity": {"method": "Calculated by the harmonic theory of Allen and Feldman, in r²SCAN+rVV10 without spin, by our plane-wave PAW DFT code. That relaxed the cell's atoms again at its volume, to 0.003 eV/Å, and found its force constants by perturbation theory, at 500 eV and Γ. They were interpolated to 4×4×4 wavevectors, with the long-ranged forces of the Born charges. A mode's diffusivity sums its couplings to the others by the heat flux, and we gave that sum's delta function a Gaussian's standard deviation of 1.2 meV, which is four spacings of the lower half of the modes. The modes have Bose–Einstein statistics, and the structure is frozen at every temperature. Anharmonicity, the long free paths of sound waves, any electrons' heat and a film's interfaces are left out.", "known_error": "It usually reads low, and it failed its check on films. For about 55 bulk oxide glasses at room temperature, it gave a median 0.8 of the measured value, and 0.65 to 1.1 for eight in ten. About a quarter of those were measured as diffusivities, which we multiplied by our own heat capacities. For 19 oxide and nitride films the median was 0.8 too, but that range was 0.5 to 1.6, and it predicted the changes between one laboratory's films no better than assuming none. In–Zn and In–Ga–Zn oxides read 0.45 to 0.75, and no oxide of Hf or Zr could be checked. Other temperatures are nearly unchecked, and the cold values can be much lower still, as Si₃N₄'s was at 100 K.", "cautions": ["Some of these results are doubtful; see the notes after them."], "at_300_k_w_per_m_k": 1.21, "along_x_y_and_z_at_300_k_w_per_m_k": [1.23, 1.19, 1.21], "by_temperature_w_per_m_k": {"100 K": 0.538, "150 K": 0.793, "200 K": 0.979, "250 K": 1.11, "300 K": 1.21, "400 K": 1.33, "500 K": 1.4, "600 K": 1.45}, "notes_on_the_results": {"cautions": ["In this cell, some interpolated modes away from Γ are imaginary, and are left out."]}}, "dielectric_response": {"method": "Perturbation theory in r²SCAN+rVV10 by our DFT code, on a shifted 2×2×2 mesh, with the ions' part from the harmonic modes at Γ. One soft mode can dominate that part in a cell.", "known_error": "These weren't themselves checked against measurements. In 356 oxide cells both constants were a median 2% above those of a method in VASP, whose static constant erred by about 25% against measured oxides. That one was 1.6 to 1.8 times too high for five of nine films with much La or Zr, and only 0.4 to 0.6 of the four highest measured constants, those of Nb₂O₅, SrTa₂O₆, LaLuO₃ and a bismuth borate.", "electronic_dielectric_constant": 5.52, "static_dielectric_constant": 32.5, "mean_born_charges_e": {"O": -2.69, "Ti": 5.35, "Zr": 5.65}}, "run_times": ["r²SCAN+rVV10 relaxation, perturbation theory with a field and Allen–Feldman sums in our DFT code (99 atoms): 530 s on 16 vCPUs (AMD EPYC)."]}